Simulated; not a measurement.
{"formula": "C14H15ClO2S", "space_group": "P-1", "property": "orbital make-up of the electronic states", "method": {"name": "r²SCAN+rVV10, with Löwdin's projections of the states", "program": "our DFT code", "known_error": "In our tests on 61 crystals, our DFT code and VASP agreed within 0.05 eV on a centre and 1 point on a share nine times in ten, but another choice of orbitals often changes a share by 10 to 60% of itself, and typically moves a centre by 0.1 eV, or by 0.3 for an early metal's d and 0.7 for a metal's p."}, "notes": ["Our DFT code projects the states on free atoms' orbitals, made orthogonal by Löwdin's method, and our own script averages over energy, so counts and shares are approximate.", "A shell's centre is the mean energy of the middle 80% of its filled states, over all its element's atoms, and its marks are the means around their 10% and 90% points. Its count includes its share of the bonds, so a formally empty shell has one too.", "What a shell has below the lowest energy that is counted, as in the 2s bands of N, O and F, is left out, so its count can be short.", "Energies are from the valence-band top, and states are counted down to −12 eV. A shell may have gaps between its marks, so its centre is a mean and needn't be a level. Weight in a distant band can pull a mark far out, and the centre too.", "The shares of the highest filled and the lowest empty state are means over any states that are degenerate with them. Those within 0.3 eV can differ, since a flatter band nearby can outweigh that state.", "The rest of the states lies in shells that aren't named, such as most elements' outer s, or in no orbital, as between the atoms.", "The remaining notes are on the crystal's structure and ground state.", "In a crystal of molecules, the gap in r²SCAN+rVV10 was typically 35 to 45% narrower than by G₀W₀ in our tests."], "structure": {"cell": {"a": 6.262, "b": 8.873, "c": 11.757, "alpha": 74.26, "beta": 77.9, "gamma": 88.01}, "sites": [["C", "2i", 0.0077, 0.2597, 0.3849], ["C", "2i", 0.0261, 0.921, 0.8516], ["C", "2i", 0.0511, 0.4349, 0.3248], ["C", "2i", 0.0587, 0.9399, 0.1301], ["C", "2i", 0.0577, 0.2032, 0.8253], ["C", "2i", 0.09, 0.6856, 0.134], ["C", "2i", 0.123, 0.2301, 0.4911], ["C", "2i", 0.2384, 0.9269, 0.785], ["C", "2i", 0.2721, 0.2085, 0.7603], ["C", "2i", 0.2776, 0.7661, 0.068], ["C", "2i", 0.2794, 0.4708, 0.343], ["C", "2i", 0.3381, 0.3236, 0.4354], ["C", "2i", 0.3563, 0.0687, 0.7414], ["C", "2i", 0.481, 0.7178, -0.0002], ["H", "2i", 0.0264, 0.276, 0.5628], ["H", "2i", 0.0651, 0.1889, 0.1111], ["H", "2i", 0.0759, 0.4954, 0.6356], ["H", "2i", 0.0863, 0.192, 0.323], ["H", "2i", 0.1659, 0.7718, 0.5892], ["H", "2i", 0.1467, 0.1058, 0.5308], ["H", "2i", 0.2745, 0.576, 0.3747], ["H", "2i", 0.3114, 0.8201, 0.7693], ["H", "2i", 0.3688, 0.3161, 0.7268], ["H", "2i", 0.4011, 0.4936, 0.2581], ["H", "2i", 0.4146, 0.3527, 0.5024], ["H", "2i", 0.4011, 0.3283, 0.9432], ["H", "2i", 0.4428, 0.6265, 0.9605], ["H", "2i", 0.4545, 0.2543, 0.3888], ["H", "2i", 0.4442, 0.1816, 0.0723], ["O", "2i", 0.1833, 0.5441, 0.8454], ["O", "2i", 0.2623, 0.9206, 0.0664], ["S", "2i", 0.0469, 0.4828, 0.1643], ["Cl", "2i", 0.3773, 0.9301, 0.3408]], "relaxed_in": "r²SCAN+rVV10", "starting_structure": "a measured one from the Crystallography Open Database"}, "values": {"filled_shells": {"C 2p": {"electrons_per_atom": 2.8, "centre_eV": -4.87, "lower_mark_eV": -9.0, "upper_mark_eV": -1.5}, "H 1s": {"electrons_per_atom": 0.7, "centre_eV": -5.26, "lower_mark_eV": -9.5, "upper_mark_eV": -2.6}, "O 2p": {"electrons_per_atom": 4.5, "centre_eV": -3.99, "lower_mark_eV": -8.5, "upper_mark_eV": -0.6}, "S 3p": {"electrons_per_atom": 2.8, "centre_eV": -4.89, "lower_mark_eV": -8.7, "upper_mark_eV": -0.7}, "Cl 3p": {"electrons_per_atom": 5.1, "centre_eV": -3.32, "lower_mark_eV": -6.6, "upper_mark_eV": -1.6}}, "shares_within_0.3_eV_of_the_valence_band_top_percent": {"C 2p": 49, "O 2p": 28, "S 3p": 11, "H 1s": 3, "Cl 3p": 3, "the rest": 6}, "shares_within_0.3_eV_of_the_conduction_band_bottom_percent": {"C 2p": 86, "H 1s": 4, "O 2p": 3, "S 3p": 1, "the rest": 6}, "shares_of_the_highest_filled_state_percent": {"C 2p": 65, "O 2p": 17, "S 3p": 8, "H 1s": 3, "Cl 3p": 3, "the rest": 5}, "shares_of_the_lowest_empty_state_percent": {"C 2p": 79, "H 1s": 6, "O 2p": 5, "S 3p": 3, "the rest": 6}}, "ground_state": {"method": "r²SCAN+rVV10", "program": "our DFT code", "energy_above_hull_meV_per_atom": 193, "magnetic_order": "none"}, "run_times": {"this_property": ["Our DFT code, r²SCAN+rVV10 single point with density of states (66 atoms, 36 k-points, 315-point k-mesh for the density of states): 2.2 min on 16 vCPUs (AMD EPYC)."]}}